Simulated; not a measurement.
{"formula": "NaBr", "space_group": "Fm-3m", "property": "the electronic and static permittivities, Born charges and optical vibrations at Γ", "method": {"name": "the dielectric response, starting from the crystal as relaxed in r²SCAN+rVV10", "program": "our DFT code", "run_in": "r²SCAN+rVV10", "as_run": ["Our DFT code calculated the response to a field by perturbation theory in r²SCAN, and the vibrations at Γ from displacements in r²SCAN+rVV10, for the relaxed crystal."], "by_quantity": ["birefringence: r²SCAN, of the electrons alone, at long wavelengths; in size", "electronic permittivity: r²SCAN", "refractive index: r²SCAN, of the electrons alone, at long wavelengths"], "in_general": "Perturbation theory gives the electronic permittivity and, except in most magnets, the Born charges. Where it can't take the ground state's functional, another stands in. Harmonic vibrations give the ions' part. Against measurements, r²SCAN's electronic permittivity was typically 5% off (HSE06's 2%), at worst 31% high or 66% low, and the top frequency 3%. Across 120 crystals, r²SCAN's static permittivity was typically 4% off below 20, and 21% above. Our DFT code gives the electrons' response and force constants. A repeat uses VASP. Our own scripts take slopes where runs give only forces or Berry phases, impose symmetry and sum rules, find the modes, and apply Gonze and Lee's formulas."}, "notes": ["Our DFT code calculated the response to a field by perturbation theory in r²SCAN, and the vibrations at Γ from displacements in r²SCAN+rVV10, for the relaxed crystal."], "values": {"electronic_permittivity": "2.75 (in r²SCAN)", "static_permittivity": 5.7, "refractive_index": "1.657 (in r²SCAN)", "birefringence": "0 (in r²SCAN)", "lowest_optical_vibration_at_Γ_in_cm⁻¹": 149, "highest_vibration_at_Γ_without_the_longitudinal_shift_in_cm⁻¹": 149, "highest_vibration_at_Γ_with_the_longitudinal_shift_in_cm⁻¹": 214}, "structure": {"cell": {"a": 5.897}, "sites": [["Na", "4a", 0, 0, 0], ["Br", "4b", 0.5, 0.5, 0.5]], "relaxed_in": "r²SCAN+rVV10", "starting_structure": "a measured one from the Crystallography Open Database"}, "notes_on_the_results": {"notes": ["Electronic permittivity ε∞, with the ions held: 2.75. Well below the gap and above the vibrations, the mean gives a refractive index of 1.657.", "Born charges in e, as means over directions: Na +1.10, Br −1.10.", "Static permittivity, with the ions free and the cell held: 5.68. The ions' part comes from the vibration at 149 cm⁻¹, whose kinetic energy is 78% Na and 22% Br.", "Optical vibrations at Γ, without the longitudinal shift, in cm⁻¹: 149* (×3). Those marked * are infrared-active. With the field that a long polar wave brings, the highest frequency in any direction is 214 cm⁻¹."]}, "run_times": {"this_calculation": ["Our DFT code, r²SCAN+rVV10 finite-difference Γ-point phonons with their ground state (2 atoms, 6×6×6 k-mesh): 24 s on 4 vCPUs (Intel Xeon).", "Our DFT code, r²SCAN DFPT permittivity and Born charges with their ground state (2 atoms, 6×6×6 k-mesh, 6×6×6 k-mesh for the field's response in a reduced basis, 10×10×10 k-mesh for the sum of the electric susceptibility): 9 s on 4 vCPUs (Intel Xeon).", "Together these used 2.2 vCPU-minutes."]}}